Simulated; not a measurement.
{"material": "Pnma NiSi(001) on Pm-3n V₃Si(100)", "family": "joints between two conductors", "design": {"substrate": "V3Si", "film": "NiSi", "fit": 1}, "method": "One abrupt interface between two stoichiometric slabs in vacuum, at 0 K, with the film strained to the substrate. Indices are on the axes of each space group's standard setting. Each crystal was relaxed beforehand in r²SCAN+rVV10 in VASP. The learned potential PET-MAD ranked its faces and endings, and with D3 chose the arrangement, and but for magnetic metals and some other magnets set the film's thinning and inner displacements and each slab's far face, which DFT holds as they are. r²SCAN+rVV10 in our DFT code (PAW, 480 eV, dipole correction) relaxed up to 6 Å on each side of the interface, and the same atoms of each slab alone, for up to three pairs of endings. The values are those of the pair with the highest work of separation less the cost of its two cuts, which is the potential's less what the bare slabs gain in DFT.", "check_against_measurements": {"summary": "The works were compared with published values for 30 pairs. The 6 pairs of solid elements, whose values rest on estimated surface energies, were 0.27 J/m² off (root mean square), but the 24 of a metal on a carbide, nitride or boride, mostly measured as liquid drops and then raised by 28% (the median by which the solid metals' calculated surface energies exceed their liquids' measured surface tensions), were 1.3 J/m² too high on average, and their differences hardly beat predicting none (1.15 against 1.26 J/m²). The work functions of 41 faces, nearly all of elements, were 0.31 eV off, and 0.11 eV too low on average. Works between other compounds, and the distance, are unchecked. About a fifth of the library was added after this comparison: most of its magnets, ordered alloys and semimetals, every crystal of over 24 atoms, and those with Pr, Nd or a noble gas.", "properties": {"work of separation": {"bar": "missed, with an error in a change of 1.18 J/m², against a bar of 0.45 and 1.44 for predicting no change", "least_change_taken_as_resolved": "1.45 J/m²"}, "contact potential": {"bar": "missed, with an error in a change of 0.41 eV, against a bar of 0.30 and 0.82 for predicting no change", "least_change_taken_as_resolved": "0.45 eV"}}}, "warnings": ["V₃Si is taken to have no magnetic order, and so has no spin here, whether or not r²SCAN would give it a moment.", "Nothing tests how far the two crystals would react in time, or whether this interface could be grown. Other faces, endings or oxygen contents can give very different values."], "caution": "Some of these results are doubtful; see the notes after them.", "substrate": {"formula": "V3Si", "space_group": "Pm-3n", "lattice_lengths_A": [4.673, 4.673, 4.673], "face": "(100)", "cells_in_the_ending": 1, "outer_planes_before_relaxing": "V₂Si, V at 1.2 Å, V₂Si at 2.3 Å", "on_the_relaxed_bare_face": "each element's outermost atom lies at a depth of 0.0 Å for Si and 0.2 Å for V", "bare_work_function_eV": 4.41}, "film": {"formula": "NiSi", "space_group": "Pnma", "lattice_lengths_A": [5.109, 3.329, 5.567], "face": "(001)", "cells_in_the_ending": 1, "outer_planes_before_relaxing": "Si, Ni at 0.6 Å, Ni at 1.3 Å, Si at 1.9 Å", "on_the_relaxed_bare_face": "each element's outermost atom lies at a depth of 0.0 Å for Si and 0.7 Å for Ni", "note": "The lattice lengths are the unstrained crystal's, and the bare levels the strained film's.", "bare_work_function_eV": 4.66}, "fit": "4 cells of NiSi(001) on 3 of V₃Si(100), with [010] along [011], in 65.5 Å² and 140 atoms; the film is strained by −0.7% and −3.0% in the plane and +2.3% along its normal", "values": {"work_of_separation_J_per_m2": 3.9, "shortest_distance_across_A": 2.35, "contact_potential_eV": 0.25}, "standard_errors": {"contact_potential_eV": 0.33, "shortest_distance_across_A": 0.03}, "definitions": {"work_of_separation_J_per_m2": "The energy to part the interface into two relaxed slabs, with the film still strained.", "shortest_distance_across_A": "The shortest distance between an atom of the substrate and one of the film.", "contact_potential_eV": "The film's work function less the substrate's, on the bare faces that join.", "standard_errors": "Rough allowances for tied endings, a field in a slab, charge in r²SCAN's bands or a semimetal's gap on the k-mesh. They aren't statistical, and leave out the method's own error."}, "search": ["the learned potential PET-MAD, with D3's dispersion, relaxed 32 placings of 2 pairs of endings, and has a work of separation of 4.25 J/m² for this one", "V₃Si ends, before relaxing and in one cell of its face, in V₂Si, V at 1.2 Å, V₂Si at 2.3 Å", "NiSi ends, before relaxing and in one cell of its face, in Si, Ni at 0.6 Å, Ni at 1.3 Å, Si at 1.9 Å"], "other_endings": ["in the same DFT with V₃Si ending in V, V₂Si at 1.2 Å, V at 2.3 Å, which ranks 0.10 J/m² behind: contact potential +0.92 eV and work of separation 3.90 J/m², with a bare work function of 3.74 eV for V₃Si and Ni–V nearest across (its joined cell's furthest atom, of Ni, moved 1.57 Å; less sure, for a rearranged joined cell)", "another pair of endings ties with the first, in this ranking or in the potential's alone, so its values could have come first"], "bonding": "shortest distance across 2.35 Å (Ni–Si, the film's atom first); contacts within 1.17 times their covalent radii and 0.7 Å of both atoms' shortest: Ni–Si 6.1 per nm² at 2.35–2.60 Å, Si–V 22.9 per nm² at 2.37–3.01 Å, Ni–V 16.8 per nm² at 2.43–3.04 Å, Si–Si 4.6 per nm² at 2.51–2.59 Å", "structure": {"cell_A": [[4.673, 4.673, 0.0], [-9.347, 4.673, 0.0], [0.0, 0.0, 38.4]], "symbols": "V V V Si V V V Si V V V Si V V V Si V V V Si V V V Si V V V Si V V V Si V V V Si V V V Si V V V Si V V V Si V V V Si V V V Si V V V Si Si Ni Ni Si Si Ni Ni Si Si Ni Ni Si Si Ni Ni Si Si Ni Ni Si Si Ni Ni Si Si Ni Ni Si Si Ni Ni Si Si Ni Ni Si Si Ni Ni Si Si Ni Ni Si Si Ni Ni Si Si Ni Ni Si Si Ni Ni Si Si Ni Ni Si Si Ni Ni Si Si Ni Ni Si Si Ni Ni Si Si Ni Ni Si Si Ni Ni Si", "substrate_atoms": 60, "positions_from_the_learned_potential_A": [[-4.68, 7.01, 6.77], [-2.34, 5.89, 7.92], [-2.34, 8.13, 7.9], [-4.67, 4.67, 7.86], [-4.67, 7.01, 8.91], [-3.49, 4.68, 10.18], [-1.18, 4.68, 10.18], [-2.34, 7.01, 10.21], [-4.67, 7.01, 11.35], [-2.35, 5.85, 12.51], [-7.01, 3.51, 12.52], [-4.68, 4.69, 12.51], [-4.66, 7.01, 13.72], [-3.49, 4.69, 14.84], [-1.22, 4.68, 14.71], [-2.34, 7.02, 14.86], [-4.66, 7.0, 16.17], [-2.25, 5.88, 17.16], [-6.83, 3.55, 17.13], [-4.59, 4.69, 17.18], [-0.0, 2.34, 6.77], [-7.01, 5.89, 7.92], [2.34, 3.45, 7.9], [-0.0, 0.0, 7.86], [0.0, 2.34, 8.91], [-8.17, 4.68, 10.18], [-5.85, 4.68, 10.18], [2.34, 2.34, 10.21], [0.0, 2.34, 11.35], [-7.01, 5.83, 12.51], [2.35, 3.5, 12.5], [-4.67, 9.32, 12.51], [0.0, 2.33, 13.62], [-8.16, 4.65, 14.85], [-5.83, 4.69, 14.87], [-6.98, 7.0, 14.83], [-0.03, 2.28, 15.88], [-7.12, 5.85, 17.13], [2.15, 3.53, 17.06], [-4.71, 9.3, 17.11], [-0.0, 7.01, 6.77], [-2.34, 1.22, 7.92], [-2.34, 3.45, 7.9], [-0.0, 4.67, 7.86], [-4.67, 2.34, 8.91], [1.18, 4.68, 10.18], [3.5, 4.68, 10.18], [-2.34, 2.34, 10.21], [-4.67, 2.34, 11.35], [2.34, 5.82, 12.47], [-2.35, 3.53, 12.48], [-0.0, 4.68, 12.46], [-4.69, 2.35, 13.64], [1.19, 4.66, 14.72], [3.49, 4.65, 14.83], [-2.36, 2.32, 14.76], [-4.65, 2.4, 15.97], [2.29, 5.83, 17.06], [-2.26, 3.45, 17.0], [-0.04, 4.69, 16.85], [-6.54, 3.77, 31.63], [-4.32, 3.9, 31.13], [-2.55, 2.12, 30.47], [-0.11, 6.7, 29.96], [-4.89, 4.46, 28.96], [-7.14, 4.38, 28.35], [-0.71, 7.29, 27.71], [-3.12, 2.7, 27.07], [-6.54, 3.77, 26.17], [-4.28, 3.85, 25.53], [-2.52, 2.1, 24.87], [-0.11, 6.69, 24.23], [-4.91, 4.49, 23.28], [-7.2, 4.34, 22.69], [-0.75, 7.25, 22.11], [-3.09, 2.65, 21.51], [-6.68, 3.76, 20.62], [-4.46, 3.64, 20.1], [-2.44, 2.24, 19.33], [0.09, 6.79, 18.35], [1.64, 4.94, 31.63], [3.85, 5.07, 31.13], [-3.71, 7.96, 30.47], [-5.95, 7.86, 29.96], [-1.38, 0.96, 28.96], [1.03, 5.55, 28.35], [2.8, 3.79, 27.71], [-4.29, 8.54, 27.07], [1.64, 4.94, 26.17], [3.9, 5.02, 25.53], [-3.69, 7.94, 24.87], [-5.95, 7.86, 24.23], [-1.36, 0.93, 23.27], [1.04, 5.49, 22.68], [2.73, 3.74, 21.98], [-4.46, 8.74, 21.2], [1.58, 4.94, 20.36], [3.59, 4.81, 19.32], [-3.6, 8.1, 19.07], [-5.59, 7.32, 18.58], [-4.2, 6.11, 31.63], [-1.99, 6.24, 31.13], [-0.21, 4.46, 30.47], [-2.45, 4.36, 29.96], [-2.55, 6.8, 28.96], [-4.81, 6.72, 28.35], [-3.04, 4.96, 27.71], [-0.79, 5.04, 27.07], [-4.2, 6.11, 26.17], [-1.94, 6.18, 25.53], [-0.19, 4.43, 24.87], [-2.45, 4.35, 24.23], [-2.57, 6.77, 23.35], [-4.77, 6.78, 22.57], [-3.05, 4.97, 22.01], [-0.79, 5.06, 21.35], [-4.15, 6.16, 20.36], [-1.75, 6.41, 19.76], [-0.37, 4.38, 19.16], [-2.71, 4.51, 19.17], [-0.69, 2.6, 31.63], [1.52, 2.73, 31.13], [-6.05, 5.63, 30.47], [-8.29, 5.53, 29.96], [0.95, 3.29, 28.96], [-1.3, 3.21, 28.35], [0.46, 1.45, 27.71], [-6.63, 6.2, 27.07], [-0.69, 2.6, 26.17], [1.57, 2.68, 25.53], [-6.03, 5.6, 24.87], [-8.29, 5.52, 24.23], [1.0, 3.29, 23.38], [-1.25, 3.23, 22.71], [0.58, 1.51, 22.09], [-6.6, 6.18, 21.28], [-0.61, 2.54, 20.59], [1.62, 2.72, 19.66], [-6.01, 5.26, 19.18], [-0.16, 2.18, 18.23]], "relaxed_positions_A": [[-4.68, 7.01, 6.77], [-2.34, 5.89, 7.92], [-2.34, 8.13, 7.9], [-4.67, 4.67, 7.86], [-4.67, 7.01, 8.91], [-3.49, 4.68, 10.18], [-1.18, 4.68, 10.18], [-2.34, 7.01, 10.21], [-4.67, 7.01, 11.35], [-2.35, 5.85, 12.51], [-7.0, 3.52, 12.52], [-4.68, 4.69, 12.52], [-4.67, 7.02, 13.73], [-3.5, 4.69, 14.85], [-1.19, 4.66, 14.77], [-2.33, 7.01, 14.86], [-4.64, 6.98, 16.15], [-2.27, 5.86, 17.18], [-6.84, 3.53, 17.15], [-4.62, 4.68, 17.16], [-0.0, 2.34, 6.77], [-7.01, 5.89, 7.92], [2.34, 3.45, 7.9], [-0.0, 0.0, 7.86], [0.0, 2.34, 8.91], [-8.17, 4.68, 10.18], [-5.85, 4.68, 10.18], [2.34, 2.34, 10.21], [0.0, 2.34, 11.35], [-7.02, 5.82, 12.51], [2.35, 3.5, 12.5], [-4.67, 9.33, 12.52], [-0.01, 2.33, 13.64], [-8.18, 4.65, 14.88], [-5.82, 4.68, 14.89], [-7.0, 6.98, 14.83], [-0.04, 2.27, 15.93], [-7.12, 5.83, 17.17], [2.19, 3.53, 17.07], [-4.72, 9.28, 17.12], [-0.0, 7.01, 6.77], [-2.34, 1.22, 7.92], [-2.34, 3.45, 7.9], [-0.0, 4.67, 7.86], [-4.67, 2.34, 8.91], [1.18, 4.68, 10.18], [3.5, 4.68, 10.18], [-2.34, 2.34, 10.21], [-4.67, 2.34, 11.35], [2.34, 5.82, 12.48], [-2.35, 3.53, 12.48], [-0.0, 4.68, 12.48], [-4.68, 2.35, 13.64], [1.17, 4.66, 14.77], [3.49, 4.63, 14.86], [-2.36, 2.32, 14.77], [-4.64, 2.39, 15.99], [2.26, 5.83, 17.09], [-2.26, 3.47, 17.05], [-0.03, 4.69, 16.9], [-6.52, 3.82, 31.72], [-4.31, 3.94, 31.22], [-2.53, 2.16, 30.56], [-0.09, 6.74, 30.05], [-4.87, 4.51, 29.05], [-7.13, 4.43, 28.44], [-0.69, 7.34, 27.8], [-3.11, 2.74, 27.16], [-6.52, 3.81, 26.26], [-4.26, 3.89, 25.62], [-2.5, 2.14, 24.96], [-0.09, 6.73, 24.32], [-4.91, 4.54, 23.35], [-7.2, 4.36, 22.79], [-0.73, 7.29, 22.18], [-3.07, 2.69, 21.56], [-6.69, 3.78, 20.7], [-4.47, 3.61, 20.14], [-2.4, 2.28, 19.39], [0.09, 6.79, 18.39], [1.66, 4.98, 31.72], [3.87, 5.11, 31.22], [-3.69, 8.01, 30.56], [-5.93, 7.91, 30.05], [-1.36, 1.0, 29.05], [1.05, 5.59, 28.44], [2.82, 3.83, 27.8], [-4.27, 8.59, 27.16], [1.66, 4.98, 26.26], [3.92, 5.06, 25.62], [-3.67, 7.98, 24.96], [-5.93, 7.9, 24.32], [-1.35, 0.96, 23.34], [1.04, 5.54, 22.75], [2.73, 3.77, 22.04], [-4.49, 8.86, 21.23], [1.57, 4.95, 20.38], [3.55, 4.79, 19.31], [-3.59, 8.17, 19.12], [-5.55, 7.31, 18.58], [-4.18, 6.15, 31.72], [-1.97, 6.28, 31.22], [-0.19, 4.5, 30.56], [-2.43, 4.4, 30.05], [-2.53, 6.84, 29.05], [-4.79, 6.76, 28.44], [-3.02, 5.0, 27.8], [-0.77, 5.08, 27.16], [-4.18, 6.15, 26.26], [-1.92, 6.23, 25.62], [-0.17, 4.48, 24.96], [-2.43, 4.4, 24.32], [-2.55, 6.79, 23.42], [-4.75, 6.85, 22.64], [-3.06, 5.0, 22.08], [-0.79, 5.08, 21.43], [-4.15, 6.22, 20.41], [-1.74, 6.43, 19.83], [-0.39, 4.36, 19.21], [-2.74, 4.54, 19.24], [-0.67, 2.65, 31.72], [1.54, 2.77, 31.22], [-6.03, 5.67, 30.56], [-8.27, 5.57, 30.05], [0.97, 3.34, 29.05], [-1.28, 3.26, 28.44], [0.48, 1.49, 27.8], [-6.61, 6.25, 27.16], [-0.67, 2.65, 26.26], [1.59, 2.72, 25.62], [-6.01, 5.64, 24.96], [-8.27, 5.57, 24.32], [1.01, 3.34, 23.47], [-1.25, 3.26, 22.79], [0.6, 1.56, 22.19], [-6.59, 6.21, 21.37], [-0.57, 2.52, 20.65], [1.66, 2.74, 19.7], [-6.01, 5.29, 19.27], [-0.16, 2.14, 18.29]], "largest_force_eV_per_A": 0.034}, "notes_on_the_results": {"warnings": ["The joined cell has rearranged, moving an atom of Si in NiSi by 1.8 Å, and another search could end elsewhere."]}, "run_times": ["structure search with the learned potential PET-MAD and D3 (140 atoms): 571 s on 16 vCPUs (AMD EPYC).", "r²SCAN+rVV10 relaxation of a slab in our DFT code, 6 runs (60 to 140 atoms): 131 to 841 s each on 16 vCPUs (Intel Xeon).", "r²SCAN+rVV10 single point of a slab in our DFT code, 5 runs (60 to 140 atoms): 87 to 813 s each on 16 vCPUs (AMD EPYC, Intel Xeon)."]}